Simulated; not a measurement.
{"formula": "Y4Cu6MnS10", "space_group": "P-1", "property": "refractive index and optical absorption", "method": {"name": "r²SCAN by independent particles, moved to HSE06's gap, without excitons, local fields, phonons or spin–orbit coupling", "program": "dft", "known_error": "We have no test on magnets, and in our tests on 54 other crystals with direct gaps over 1.2 eV, it missed the refractive index measured below the gap by 3% on average."}, "notes": ["In a magnet one shift for all transitions is crude, and those within an ion's own shell, which colour many such crystals, are missing.", "The onsets share the error of HSE06's gap. In our tests on 44 magnetic insulators of 3d metals, HSE06 missed the measured gap, mostly an edge of absorption, by 0.7 eV on average, and was usually too wide.", "The remaining notes are on the crystal's structure and ground state.", "r²SCAN can choose the wrong magnetic order, or give one to a crystal that really has none."], "caution": "The crystal's structure or ground state is in some doubt; see the notes after the results.", "structure": {"cell": {"a": 6.428, "b": 7.026, "c": 8.669, "alpha": 83.98, "beta": 74.39, "gamma": 89.97}, "sites": [["Y", "2i", 0.2252, 0.4301, 0.6668], ["Y", "2i", 0.4293, 0.0866, 0.257], ["Cu", "2i", 0.0687, 0.842, 0.5497], ["Cu", "2i", 0.1494, 0.3949, 0.0727], ["Cu", "2i", 0.2785, 0.6939, 0.1546], ["Mn", "1a", 0, 0, 0], ["S", "2i", 0.0293, 0.9075, 0.283], ["S", "2i", 0.1773, 0.4055, 0.3344], ["S", "2i", 0.2093, 0.6879, 0.9035], ["S", "2i", 0.3676, 0.198, 0.9174], ["S", "2i", 0.4276, 0.7711, 0.5006]], "relaxed_in": "r²SCAN", "starting_structure": "a guess, made by putting other elements into another crystal's structure, and relaxing or resizing it with learned potentials"}, "values": {"refractive_index_at_long_wavelengths": 2.81, "electronic_permittivity": 7.89, "refractive_index_at_589_nm": 3.09, "refractive_index_at_589_nm_by_polarisation": {"at 28° from a": 3.02, "at 19° from b": 3.11, "at 38° from c": 3.15}, "birefringence_at_long_wavelengths": 0.091, "birefringence_at_589_nm": 0.134, "abbe_number": null, "onset_of_direct_absorption_at_1_per_μm_eV": 2.58, "onset_above_band_gap_eV": 0.17, "onset_of_direct_absorption_at_10_per_μm_eV": 2.89, "direct_absorption_at_589_nm_per_μm": 0, "efficiency_of_an_ideal_solar_cell_0.5_μm_thick_by_direct_absorption_percent": 10.4}, "ground_state": {"method": "r²SCAN", "program": "dft", "energy_above_hull_meV_per_atom": 24, "magnetic_order": "antiferromagnetic"}, "notes_on_the_results": {"notes": ["Every transition is moved up by 0.78 eV, which makes the least direct gap 2.51 eV, as in HSE06. The band gap in HSE06 is 2.41 eV, and without phonons nothing is absorbed between the two.", "The transition across r²SCAN's least direct gap is weak: its Kane energy 2|p|²/m is 0.20 eV, as a mean over polarisations. The first transition at that point whose mean Kane energy is 1 eV or more lies 1.03 eV higher.", "Some polarisation reaches 1 per μm at 2.52 eV, and at 2.68 eV all of them do, a spread of 0.16 eV. The first polarisation lies at 29° from c and the last nearly perpendicular to the bc plane, 84° apart.", "Up to 10 eV, the mean ε₂, smoothed by 0.1 eV, has peaks of 9.4 at 4.5 eV and 8.1 at 7.3 eV.", "The mean index rises by 0.3724 from 656 to 486 nm, for an Abbe number of 5.6, which doesn't count, since the crystal absorbs at or near those wavelengths.", "Sunlight (AM1.5G) offers 7.4 mA/cm² above the band gap of 2.41 eV, of which a film 500 nm thick on a mirror, with no reflection at its front, absorbs 5.4 by direct transitions. With only the radiative loss of a perfect absorber with that gap, a film's efficiency would be 10.4%.", "The remaining notes are on the crystal's structure and ground state.", "Without a U, the gap in r²SCAN of a compound with moments on an open d shell can be several times too narrow."]}, "run_times": {"this_property": ["HSE06 single point with band energies (42 atoms, 12 k-points, bands at 10 k-points, spin-polarised): 2.1 min on 32 vCPUs (AMD EPYC).", "r²SCAN single point with independent-particle optics (42 atoms, 60 k-points, 431 bands, k·p interpolation between the k-points, spin-polarised): 5.2 min on 16 vCPUs (AMD EPYC).", "r²SCAN single point with independent-particle optics (42 atoms, 60 k-points, 1 k-point for the optics, 114 empty bands, spin-polarised): 5.2 min on 16 vCPUs (AMD EPYC).", "Together these used 3.9 vCPU-hours."]}}